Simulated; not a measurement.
{"formula": "Zr3Ni3Sb4", "space_group": "I-43d", "property": "effective masses", "method": {"name": "r²SCAN without spin–orbit coupling or phonons, as the bare bands' conductivity masses, averaged over each edge's carriers at 300 K", "program": "The DFT code and BoltzTraP2 26.3.1", "known_error": "We have no test on the edges of a gap that may lie between d levels, whose masses depend strongly on the functional."}, "notes": ["The distance to the next band is the least at one k-point, among the states within 0.1 eV of the edge.", "Spin–orbit coupling on its heavy atoms can change the masses markedly.", "Coordinates of k are in the reciprocal axes of the conventional cell."], "caution": "The crystal's structure or ground state is in some doubt; see the notes after the results.", "values": {"electron_mass_mₑ": 0.5, "electron_density_of_states_mass_mₑ": 0.77, "effective_density_of_conduction_states_at_300_K_per_cm3": 1.7e+19, "conduction_bottom_at": "Γ", "distance_to_the_next_conduction_band_eV": 0.0, "hole_mass_mₑ": 1.5, "hole_density_of_states_mass_mₑ": 8.9, "effective_density_of_valence_states_at_300_K_per_cm3": 6.7e+20, "valence_top_at": "near k = (0.37, 0.06, 0.06)", "distance_to_the_next_valence_band_eV": 0.0}, "structure": {"cell": {"a": 9.093}, "sites": [["Zr", "12a", 0.375, 0, 0.25], ["Ni", "12b", 0.875, 0, 0.25], ["Sb", "16c", 0.0812, 0.0812, 0.0812]], "relaxed_in": "r²SCAN", "starting_structure": "a measured one from the Crystallography Open Database"}, "ground_state": {"method": "r²SCAN", "program": "dft", "energy_above_hull_meV_per_atom": 16, "magnetic_order": "none"}, "notes_on_the_results": {"notes": ["Two bands meet at the conduction bottom.", "The remaining notes are on the crystal's structure and ground state.", "Without spin–orbit coupling, a narrow gap in r²SCAN of a compound of Sb, Te, Hg or Tl can be too wide as well as too narrow."]}, "run_times": {"this_property": ["r²SCAN single point with band energies, 4 runs (20 atoms, 4×4×4 k-mesh): from 21 s (bands at 1 k-point) to 46 s (bands at 18 k-points) on 4 vCPUs (AMD EPYC), summing to 2.3 min.", "r²SCAN single point with band energies, 4 runs (20 atoms, 4×4×4 k-mesh): from 31 s (bands at 80 k-points) to 94 s (bands at 320 k-points) on 16 vCPUs (AMD EPYC), summing to 4.8 min.", "BoltzTraP2, band interpolation and Boltzmann transport (20 atoms, 6 bands, 291 irreducible k-points): 8 s on 4 vCPUs (AMD EPYC).", "Together these used 87 vCPU-minutes."]}}